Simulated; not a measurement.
{"formula": "BiCd4O(BO3)3", "space_group": "Cm", "property": "band gap under pressure", "method": {"name": "r²SCAN, from cells of slightly less and more volume with the shape and atoms relaxed, at 0 K", "program": "dft", "known_error": "In our tests of r²SCAN on nine mostly stiff crystals without moments, the gap's dE/d ln V was on average 1.0 eV from the measured one and its dE/dP 7 meV per GPa, though a soft crystal's error per GPa can be many times that."}, "notes": ["The slopes leave out spin–orbit coupling, which can change them."], "caution": "Some of these results are doubtful; see the notes after them.", "structure": {"cell": {"a": 8.003, "b": 15.795, "c": 3.533, "beta": 99.86}, "sites": [["Bi", "2a", 0.0052, 0, -0.0053], ["Cd", "4b", 0.1482, 0.3854, 0.3417], ["Cd", "4b", 0.272, 0.1814, 0.6478], ["B", "2a", 0.3859, 0, 0.719], ["B", "4b", 0.4583, 0.3012, 0.0948], ["O", "2a", 0.213, 0, 0.5936], ["O", "2a", 0.8183, 0, 0.4242], ["O", "4b", 0.098, 0.1464, 0.0827], ["O", "4b", 0.3008, 0.3229, 0.898], ["O", "4b", 0.4785, 0.2298, 0.3165], ["O", "4b", 0.4696, 0.0763, 0.7789]], "relaxed_in": "r²SCAN", "starting_structure": "a measured one from the Crystallography Open Database"}, "values": {"gap_slope_with_pressure_meV_per_GPa": 19.5, "gap_slope_with_log_volume_eV": -2.29, "least_direct_gap_slope_with_log_volume_eV": -3.35, "hydrostatic_bulk_modulus_GPa": 117}, "ground_state": {"method": "r²SCAN", "program": "dft", "energy_above_hull_meV_per_atom": 3, "band_gap_eV": 2.72, "band_gap_with_spin_orbit_eV": 2.62, "magnetic_order": "none"}, "notes_on_the_results": {"notes": ["With 2% less and more volume (steps of 0.02 in ln V), and the shape and atoms relaxed, the pressure changes by +2.53 and −2.15 GPa, which is a bulk modulus of 117 GPa. Each 1% of volume changes a by 0.36%, b by 0.44% and c by 0.24%, and the angles too.", "The r²SCAN gap changes by +47 meV when squeezed and by −45 meV when stretched, so dE/d ln V is −2.29 eV and dE/dP is 19.5 meV per GPa.", "The least direct gap changes by +63 meV when squeezed and by −71 meV when stretched, so its dE/d ln V is −3.35 eV and its dE/dP is 28.6 meV per GPa.", "A small strain leads to a lower energy, so the structure may be unstable, and these results are for it with its symmetry kept.", "The remaining notes are on the crystal's structure and ground state.", "Without spin–orbit coupling, a wide gap in r²SCAN of an oxide of Bi is typically within about 10% of the measured edge of absorption."]}, "run_times": {"this_property": ["r²SCAN relaxation in a fixed cell, 9 runs (18 atoms, 192 k-points): from 35 s (5 steps) to 54 s (7 steps) on 16 vCPUs (AMD EPYC), summing to 6.5 min.", "r²SCAN single point with band energies, 3 runs (18 atoms, 48 k-points): from 9 s to 11 s (both of those: bands at 53 k-points) on 16 vCPUs (AMD EPYC), summing to 30 s.", "Together these used 1.9 vCPU-hours."]}}